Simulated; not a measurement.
{"formula": "Pb2Ti3O8", "space_group": "C2/m", "property": "electric field gradients and quadrupole couplings", "method": {"name": "r²SCAN+rVV10", "program": "dft", "known_error": "In our tests on 74 crystals, 83 quadrupole couplings of various elements lay typically 10% from the measured ones, and within 25% four times in five, though small ones can be far off."}, "notes": ["The gradients are for atoms at rest. Vzz is the tensor's principal value of largest size. A coupling is the size of eQVzz/h, for the isotope's tabulated quadrupole moment Q (Stone, IAEA, INDC(NDS)-0833, 2021). A site's number counts its element's sites in the structure's order.", "Spin–orbit coupling is left out, which can move the gradients at and beside Pb. In our tests it moved some heavy elements' by next to nothing, and Bi's in Bi₂Se₃ by over half.", "We haven't compared a gradient at Pb with measurement, so the known error doesn't cover it.", "The remaining notes are on the crystal's structure and ground state.", "The gap in r²SCAN+rVV10 is typically 20 to 30% too narrow, by our tests."], "caution": "Some of these results are doubtful; see the notes after them.", "values": {"sites": {"Pb": {"Vzz_1e21_V_per_m2": -17.5, "asymmetry": 0.42}, "Ti1": {"Vzz_1e21_V_per_m2": -2.83, "asymmetry": 0.96, "Vzz_axis": "at 47° to its shortest bond (to O)", "isotope": "49Ti", "quadrupole_coupling_size_MHz": 16.9, "highest_NQR_line_MHz": 3.26}, "Ti2": {"Vzz_1e21_V_per_m2": 3.38, "asymmetry": 0.68, "Vzz_axis": "at 50° to its shortest bond (to O)", "isotope": "49Ti", "quadrupole_coupling_size_MHz": 20.2, "highest_NQR_line_MHz": 4.11}, "O1": {"Vzz_1e21_V_per_m2": 1.47, "asymmetry": 0.86, "isotope": "17O", "quadrupole_coupling_size_MHz": 0.908, "highest_NQR_line_MHz": 0.246}, "O2": {"Vzz_1e21_V_per_m2": -2.9, "asymmetry": 0.89, "isotope": "17O", "quadrupole_coupling_size_MHz": 1.8, "highest_NQR_line_MHz": 0.483}, "O3": {"Vzz_1e21_V_per_m2": 2.61, "asymmetry": 0.34, "isotope": "17O", "quadrupole_coupling_size_MHz": 1.61, "highest_NQR_line_MHz": 0.474}}}, "structure": {"cell": {"a": 12.213, "b": 5.999, "c": 5.133, "beta": 109.71}, "sites": [["Pb", "4i", 0.2932, 0, 0.8368], ["Ti", "2a", 0, 0, 0], ["Ti", "4h", 0, 0.2591, 0.5], ["O", "4i", 0.0874, 0, 0.3974], ["O", "4i", 0.4022, 0, 0.5365], ["O", "8j", 0.0905, 0.2272, 0.8908]], "relaxed_in": "r²SCAN+rVV10", "starting_structure": "a calculated one, made by putting other elements into a structure from the Materials Project or the Crystallography Open Database and relaxing it with the learned potential PET-OMat"}, "ground_state": {"method": "r²SCAN+rVV10", "program": "dft", "energy_above_hull_meV_per_atom": 39, "magnetic_order": "none"}, "notes_on_the_results": {"notes": ["Where the asymmetry is near 1, Vzz's sign and axis say little."]}, "run_times": {"this_property": ["r²SCAN+rVV10 single point with electric field gradients (13 atoms, 240 k-points): 9 s on 16 vCPUs (AMD EPYC)."]}}